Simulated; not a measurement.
{"formula": "BaAu2In", "space_group": "Pnma", "property": "Mössbauer parameters", "of": {"nucleus": "197Au"}, "method": {"name": "r²SCAN", "program": "dft", "known_error": "Those of linear gold(I) were 11 to 38% too small, and those of square-planar gold(III) up to 1.9 mm/s off, most of all where the measured one is near zero."}, "notes": ["Spin–orbit coupling is left out, which can move the gradients at and beside Au and In. In our tests it moved some heavy elements' by next to nothing, and Bi's in Bi₂Se₃ by over half.", "Where the asymmetry is near 1, the signs and Vzz's axis say little.", "The line was fitted to shifts from −1.47 to +2.45 mm/s, so one outside that range may be further off."], "values": {"sites": {"Au": {"isomer_shift_mm_per_s": null, "quadrupole_splitting_mm_per_s": 3.45, "Vzz_1e21_V_per_m2": 28.4, "asymmetry": 0.97, "Vzz_axis": "at 85° to its shortest bond (to In)"}}}, "structure": {"cell": {"a": 8.209, "b": 7.256, "c": 7.217}, "sites": [["Ba", "4c", 0.0099, 0.25, 0.1678], ["Au", "8d", 0.1802, 0.0558, 0.566], ["In", "4c", 0.3614, 0.25, 0.8394]], "relaxed_in": "r²SCAN", "starting_structure": "a calculated one from the Alexandria database"}, "ground_state": {"method": "r²SCAN", "program": "dft", "energy_above_hull_meV_per_atom": 42, "magnetic_order": "none"}, "notes_on_the_results": {"notes": ["The parameters are for atoms at rest. Velocities are for the γ ray of 77.3 keV. The splitting has the sign of eQVzz, for the ground level's tabulated quadrupole moment Q of +547 mb (Stone, IAEA, INDC(NDS)-0833, 2021).", "At Au the isomer shift comes out as +4.82 mm/s.", "By Löwdin's projections in the DFT code, Au's d orbitals hold 9.69 electrons, and dxy + dx²−y² − (dxz + dyz)/2 − dz² is −0.03, with z along the axis of Vzz. These counts move charge from anions to cations, so they compare only between sites with like neighbours, and to about 0.03 electron. A positive imbalance makes Vzz more positive, but uneven p orbitals, which aren't counted, often outweigh it.", "The isomer shift is against a source in Pt, from the density at the nucleus by a straight line that is fitted to the measured shifts of 12 sites. It misses those by nearly a fifth of their range, so the shift isn't given as a value."]}, "run_times": {"this_property": ["r²SCAN single point with electric field gradients (16 atoms, 490 k-points): 2.8 min on 4 vCPUs (Intel Xeon).", "r²SCAN single point with electric field gradients on a coarser k-mesh as a check (16 atoms, 200 k-points): 78 s on 4 vCPUs (Intel Xeon).", "r²SCAN single point (16 atoms, 200 k-points): 16 s on 16 vCPUs (AMD EPYC).", "Together these used 21 vCPU-minutes."]}}